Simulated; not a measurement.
{"formula": "Ca4Nb2O9", "space_group": "P2_1/c", "property": "Seebeck coefficient against doping and temperature", "of": {"carriers": "electrons"}, "method": {"name": "Boltzmann equation at a constant relaxation time, on HSE06's bands with spin–orbit coupling, as our own script fitted them to its levels and r²SCAN's", "program": "The DFT code and BoltzTraP2 26.3.1", "known_error": "In our only tests with gaps over 1 eV in r²SCAN, on three oxides and TiCoSb, whose gaps reach 2.2 eV, it fell short of all 14 measured coefficients, typically by a third. Our checks add no k-points between the lines that a note describes, so a value can occasionally be off by several times what they show, above all where many bands cross near an edge, as in a supercell."}, "notes": ["Each mass is that of one parabolic band with as many electrons and the same conductivity or Seebeck coefficient.", "The values without an axis are for grains of all orientations side by side. In so low a symmetry the axes are the conductivity's principal ones, which are found anew at each doping and temperature.", "While one sign of carrier conducts, the coefficient depends on how the relaxation time changes with energy, and not on its length. The second set of values has scattering in proportion to the density of states, which in doped crystals missed measurements by more, nearly always falling short, and sometimes had the wrong sign.", "The highest power factor is sought among the dopings of 10¹⁷ to 10²¹ per cm³ that give the coefficient the carriers' own sign, and leave the Fermi level within 0.5 eV of the gap.", "Doping only moves the Fermi level in the static crystal's bands, which is crude at 10²¹ per cm³. Phonon drag and polarons are left out, and whether the crystal can be so doped or so heated isn't calculated.", "The remaining notes are on the crystal's structure and ground state.", "In a wide-gap oxide of Ti, V, Nb, Ta, Mo or W, the gap in r²SCAN is typically 0 to 15% below the measured edge of absorption, by our tests."], "structure": {"cell": {"a": 9.82, "b": 5.522, "c": 17.049, "beta": 123.98}, "sites": [["Ca", "2a", 0, 0, 0], ["Ca", "2d", 0.5, 0, 0.5], ["Ca", "4e", 0.0449, 0.0204, 0.3917], ["Ca", "4e", 0.2865, 0.5022, 0.7705], ["Ca", "4e", 0.3776, 0.0165, 0.0738], ["Nb", "4e", 0.1768, 0.5103, 0.3371], ["Nb", "4e", 0.3301, 0.5082, 0.1621], ["O", "4e", 0.0474, 0.7005, 0.7502], ["O", "4e", 0.1244, 0.616, 0.4246], ["O", "4e", 0.1714, 0.1699, 0.5515], ["O", "4e", 0.1995, 0.7019, 0.6291], ["O", "4e", 0.2232, 0.0926, 0.7342], ["O", "4e", 0.2636, 0.2096, 0.4026], ["O", "4e", 0.3798, 0.6778, 0.3989], ["O", "4e", 0.4435, 0.6183, 0.1066], ["O", "4e", 0.479, 0.2133, 0.2175]], "relaxed_in": "r²SCAN", "starting_structure": "a calculated one from the Materials Project"}, "values": {"net_doping_per_cm3": [1e+18, 1e+19, 1e+20, 1e+21], "seebeck_coefficient_microvolt_per_K": {"300 K": [-552, -358, -193, -88], "600 K": [-694, -497, -305, -134], "900 K": [-749, -550, -354, -165]}, "seebeck_coefficient_with_scattering_by_density_of_states_microvolt_per_K": {"300 K": [-461, -265, -88, -27], "600 K": [-582, -384, -194, -58], "900 K": [-656, -458, -263, -95]}, "seebeck_coefficient_by_axis_microvolt_per_K": {"best conducting": {"300 K": [-566, -372, -206, -92], "600 K": [-702, -504, -311, -133], "900 K": [-747, -549, -352, -158]}, "second": {"300 K": [-543, -348, -183, -88], "600 K": [-694, -497, -306, -145], "900 K": [-760, -562, -366, -183]}, "third": {"300 K": [-537, -343, -179, -77], "600 K": [-679, -481, -290, -122], "900 K": [-736, -538, -341, -154]}}, "conductivity_over_relaxation_time_1e18_per_ohm_m_s": {"300 K": [0.019, 0.19, 1.7, 13], "600 K": [0.013, 0.13, 1.3, 10], "900 K": [0.01, 0.1, 0.98, 8.4]}, "conductivity_over_relaxation_time_by_axis_1e18_per_ohm_m_s": {"best conducting": {"300 K": [0.026, 0.26, 2.5, 20], "600 K": [0.02, 0.2, 2.0, 16], "900 K": [0.015, 0.15, 1.5, 13]}, "second": {"300 K": [0.017, 0.17, 1.5, 9.7], "600 K": [0.011, 0.11, 1.1, 8.5], "900 K": [0.0086, 0.085, 0.84, 7.3]}, "third": {"300 K": [0.015, 0.14, 1.2, 7.8], "600 K": [0.0088, 0.087, 0.83, 6.1], "900 K": [0.0062, 0.062, 0.6, 4.9]}}, "fermi_level_above_the_conduction_band_bottom_eV": {"300 K": [-0.1, -0.03, 0.04, 0.14], "600 K": [-0.27, -0.16, -0.03, 0.12], "900 K": [-0.48, -0.31, -0.12, 0.08]}, "conductivity_mass_in_electron_masses": {"300 K": [1.5, 1.5, 1.6, 2.2], "600 K": [2.1, 2.1, 2.2, 2.7], "900 K": [2.8, 2.8, 2.9, 3.4]}, "seebeck_mass_in_electron_masses": {"300 K": [1.6, 1.6, 2.0, 3.1], "600 K": [2.4, 2.4, 2.5, 2.6], "900 K": [2.4, 2.4, 2.4, 2.3]}, "highest_power_factor_over_relaxation_time_1e10_W_per_m_K2_s": {"300 K": 11, "600 K": 20, "900 K": 23}, "doping_at_that_power_factor_per_cm3": {"300 K": 6e+20, "600 K": 7e+20, "900 K": 8e+20}, "seebeck_coefficient_at_that_power_factor_microvolt_per_K": {"300 K": -115, "600 K": -165, "900 K": -183}, "gap_of_these_bands_eV": 4.95}, "ground_state": {"method": "r²SCAN", "program": "dft", "energy_above_hull_meV_per_atom": 0, "magnetic_order": "none"}, "notes_on_the_results": {"notes": ["The bands are r²SCAN's, corrected by a fit to HSE06's own levels at 34 k-points. Near the edges the fit misses a point that is left out of it by about 3 meV, on average.", "The bands have a gap of 4.95 eV, against a gap of 3.89 eV in r²SCAN with spin–orbit coupling.", "The sums count the calculated bands' states within 1.2 eV of the band edges, with BoltzTraP2's limit on the Fermi function's argument (fd._FD_XMAX) set to 60. For the second set, our script finds the mean squared velocity at each energy in bins of 0.005 meV, on up to eight randomly shifted k-meshes.", "BoltzTraP2 interpolated the bands from 515 k-points that symmetry leaves distinct, and misses further points near the edges by about 2 meV. The crystal's lattice planes lie up to 14.1 Å apart, so each k-point near a band edge was put on a line of 16 across the zone, at right angles to those planes. As a check, the sums were repeated with lines of half as many, and with a Fourier series that is smoother from one line to the next, each time with other random shifts. That changes the given tables of Seebeck coefficients and conductivities by 4% or less, with a coefficient's size taken as at least 86 μV/K and at most 500."]}, "run_times": {"this_property": ["r²SCAN+SOC single point with band energies, 7 runs (60 atoms, 16 k-points): from 55 s (bands at 4 k-points) to 2.6 min (bands at 26 k-points) on 16 vCPUs (AMD EPYC), summing to 14 min.", "Gaussian-process model of a hybrid's correction to the bands, 3 runs: 1 to 2 s each on 4 vCPUs (AMD EPYC), summing to 4 s.", "HSE06+SOC single point with band energies, 5 runs (60 atoms, 6 k-points, bands at 6 k-points, light settings): 7.3 to 15 min each on 32 vCPUs (Intel Xeon), summing to 48 min.", "r²SCAN+SOC single point with band energies, 13 runs (60 atoms, 16 k-points): from 2.5 min (bands at 33 k-points) to 11 min (bands at 32 k-points) on 16 vCPUs (Intel Xeon), summing to 86 min.", "BoltzTraP2, band interpolation and Boltzmann transport, 3 runs (60 atoms, 61 bands): from 33 s (263 irreducible k-points) to 53 s (515 irreducible k-points) on 4 vCPUs (AMD EPYC), summing to 2.2 min.", "Together these used 52 vCPU-hours."]}}